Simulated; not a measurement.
{"formula": "BaCa2", "space_group": "C2/m", "property": "orbital make-up of the electronic states", "method": {"name": "r²SCAN, with Löwdin's projections of the states", "program": "our DFT code", "known_error": "In our tests on 61 crystals, our DFT code and VASP agreed within 0.05 eV on a centre and 1 point on a share nine times in ten, but another choice of orbitals often changes a share by 10 to 60% of itself, and typically moves a centre by 0.1 eV, or by 0.3 for an early metal's d and 0.7 for a metal's p."}, "notes": ["Our DFT code projects the states on free atoms' orbitals, made orthogonal by Löwdin's method, and our own script averages over energy, so counts and shares are approximate."], "caution": "The crystal's structure or ground state is in some doubt; see the notes after the results.", "structure": {"cell": {"a": 15.544, "b": 4.17, "c": 9.662, "beta": 104.92}, "sites": [["Ba", "4i", 0.024, 0, 0.2938], ["Ca", "4i", 0.2973, 0, 0.3582], ["Ca", "4i", 0.3493, 0, 0.9685]], "relaxed_in": "r²SCAN", "starting_structure": "a calculated one from the Alexandria database"}, "values": {"filled_shells": null, "shares_at_the_fermi_level_percent": null}, "ground_state": {"method": "r²SCAN", "program": "our DFT code", "energy_above_hull_meV_per_atom": 0, "magnetic_order": "ferromagnetic", "kind_of_order_is_decided_in_this_method": false}, "notes_on_the_results": {"notes": ["A run for this analysis departs from the ground state's: the energy differs by over 25 meV per atom. So one of the two isn't converged, or they are in different states. For that reason its figures, which follow, don't count as the crystal's values. Filled states per atom, of the shells that this analysis covers, with their centre, and in brackets their mean energies around the 10% and the 90% mark: Ba 5p, 6.0 electrons at −14.51 eV (−14.69 to −14.38). Energies are from the Fermi level, and states are counted down to −17 eV. A shell may have gaps between its marks, and a little weight in a distant band can pull either one far out.", "A run for this analysis departs from the ground state's: the energy differs by over 25 meV per atom. So one of the two isn't converged, or they are in different states. For that reason its figures, which follow, don't count as the crystal's values. States at the Fermi level, per eV and per atom of each element: Ba 5d 0.816 and Ca 3d 0.370. So the states there are 42% Ba 5d, 38% Ca 3d and 20% in other orbitals. The d shells of Ba and Ca are wide enough to take in part of their neighbours' states, so their shares can be too high. All the states, of both spins, per eV and atom: 0.652 at the Fermi level. Below it they average 1.286 over 0.3 eV and 0.886 over 1.5 eV, and above it 1.653 and 1.616. Averaged over about 0.1 eV, the curve that gives those means has 1.340 at its own Fermi level, so the figures at the Fermi level depend much on how the states are smeared and sampled. Within 1.5 eV of the Fermi level, and averaged over about 0.1 eV, that density is highest (2.03) at +0.30 eV. It is lowest (0.59) at the lower end of that range.", "The remaining notes are on the crystal's structure and ground state.", "DFT often gives a metal weak moments that the real one lacks, so this one's may not be real."]}, "run_times": {"this_property": ["Our DFT code, r²SCAN single point with density of states, 8 runs (6 atoms, 1,792-point k-mesh for the density of states, spin-polarised): from 2.5 min (324 k-points) to 7.3 min (1,014 k-points) on 16 vCPUs (AMD EPYC), summing to 38 min.", "Of these, the runs added for the analysis of the shells (methods run: r²SCAN) used 4.9 vCPU-hours.", "Of these, the runs added for the analysis of the Fermi level (methods run: r²SCAN) used 5.1 vCPU-hours.", "A calculation may also rest on runs that weren't added for it."]}}